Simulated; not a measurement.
{"step": "Al(CH3)* → Al* + CH3*", "face": "Cu(111)", "about": "Part of a network of reactions for the thermal atomic layer deposition of Cu on itself. The slab was cut from the crystal at rev-vdW-DF2's lattice (a = 3.608 Å), and is 6.2 Å thick, with its lowest 50% of atoms held. In rev-vdW-DF2's tests of this slab with Cl, CO and an adatom, a finer k-mesh than the energies' moved an energy of adsorption by up to 0.02 eV (1.4%), a wider cell (where the site was the same) by 0.03 eV (2.2%), and more held layers by 0.04 eV (3.0%), where the percentages are of those energies' mean size.", "method": "Plane-wave PAW DFT in our DFT code. rev-vdW-DF2 made the structures and vibrations, from starts that learned potentials proposed, and r²SCAN+rVV10, optB88-vdW and RPBE are single points on those structures. optB88-vdW is close kin to rev-vdW-DF2, so their agreement shows little, and RPBE has no dispersion, so it binds large fragments too weakly. A star marks what is adsorbed. Each fragment is alone in its cell on a clean face, where a film that grows is crowded and rough. Energies are electronic, with no zero-point energy unless they say so. The slab is Cu64, with its lowest 32 atoms held, in a cell of 0.90 nm² by 22.5 Å, with a dipole correction. Its k-mesh is 2×2 shifted for structures and 4×4 shifted for energies, which are extrapolated from a Gaussian smearing of 0.2 eV. Each energy had a search for lower electronic states. rev-vdW-DF2's also tested for a magnet, and the other methods have spin only where it found one. Wavenumbers are with the slab held still, so by the reduced mass the stretch of a bond to one of its atoms is too low, by up to about half where that atom is much the lighter. Reactants and products are each at their lowest found, and apart, from runs that aren't among those timed here. Atoms count as bonded within 1.22 times the sum of their covalent radii plus 0.1 Å, and hollows of different stacking aren't told apart.", "search": "The learned potential PET-MAD began 18 scans and 40 guesses with the bonds half made, and refined the lowest, which it also tried at 24 other places. Another learned potential climbed from 32 copies of the lowest tops. DFT tried 4 of the lowest paths, and a lower one may exist. Moves between sites and conformers are taken to be faster than the step. One calculator jumped between all these structures, which is the likely cause of any warning on its trajectory's energy.", "known_errors": ["Against 15 barriers of small molecules on Ru, Rh, Ir and NiAl, derived from measurements (three are those of functionals that match molecular beams, one of them RPBE), the mean absolute error was 0.41 eV (46% of the mean size) in rev-vdW-DF2, 0.50 (55%) in r²SCAN+rVV10, 0.35 (39%) in optB88-vdW and 0.16 (18%) in RPBE. On average rev-vdW-DF2 put the 7 from the gas 0.56 eV (77%) too low, the 5 splittings on the surface 0.29 eV (31%) too low and the 3 recombinations 0.28 eV (22%) too high. In rev-vdW-DF2, 29 differences between them of over 0.2 eV (0.87 on average) were 58% off, and 86% had the right sign. So rev-vdW-DF2 missed our pass mark (0.2 eV and 25%, with differences under 50% off and 85% right in sign). RPBE met it. Trends between faces are barely tested. No measured case had a halogen, a precursor or a large ligand, or was on Mo or a silicide.", "In all 26 whole reactions that were checked against tabulated enthalpies (of metal halides, carbonyls and RuO₄), all four methods put the way from the gaseous precursor to the film too far uphill, by a mean 1.6 to 1.9 eV a molecule (47% to 57% of the mean size). Their spread doesn't show this error, and how it's shared among the steps is unknown.", "A random 162 steps were searched again on PET-MAD alone, about three times as hard and from another seed. In rev-vdW-DF2 its top was over 0.1 eV lower (about 14% of a typical barrier) in 24, and that much higher in 11. Only 10 of the lower ones were converged saddles that lead to the products, and those were at most 0.5 eV lower.", "As a test of the program alone, VASP made r²SCAN+rVV10 single points on the same structures for 1099 steps of smaller fragments without spin. Its barriers differed from our DFT code's by a mean 0.004 eV (0.6% of their mean size), and by at most 0.03."], "outcome": "The top is a saddle that was converged on DFT's forces, with a negative curvature along its mode. DFT relaxations from its two sides gave the structures before and after it. Those could stop at 0.05 eV/Å, so either may be a shelf and no true minimum.", "top_above_the_reactants_eV": {"rev-vdW-DF2": 1.47, "r²SCAN+rVV10": 1.59, "optB88-vdW": 1.49, "RPBE": 1.8, "range": "0.33 eV, 21% of their mean size (0.12 eV without RPBE)"}, "reaction_energy_eV": {"rev-vdW-DF2": 1.15, "r²SCAN+rVV10": 1.11, "optB88-vdW": 1.22, "RPBE": 1.59, "range": "0.48 eV, 38% of their mean size (0.11 eV without RPBE)", "signs": "agree"}, "rates": {"about": "By transition-state theory, at kT/h over the highest in free energy of the top and the two sides, with no tunnelling, diffusion or count of equivalent paths. Where two fragments meet, a constant is per site, and is to be multiplied by both coverages. The adsorbate's atoms vibrate harmonically on a rigid slab, with imaginary modes and those under 50 cm⁻¹ raised to that, which understates the entropy of what is loosely bound.", "°C": [200, 300, 400], "forward": {"rev-vdW-DF2_zero_point_change_to_the_top_eV": -0.04, "rev-vdW-DF2_prefactor_over_the_top_at_300_°C_per_s": "2.1e+12", "log10_rate_constant_per_s": {"rev-vdW-DF2": [-2.9, -0.3, 1.6], "r²SCAN+rVV10": [-4.2, -1.3, 0.7], "optB88-vdW": [-3.1, -0.4, 1.5], "RPBE": [-6.4, -3.1, -0.8], "range": [3.5, 2.8, 2.4], "range_without_RPBE": [1.3, 1.0, 0.9]}}, "backward": {"rev-vdW-DF2_zero_point_change_to_the_top_eV": -0.02, "rev-vdW-DF2_prefactor_over_the_top_at_300_°C_per_s": "2.1e+13", "log10_rate_constant_per_s": {"rev-vdW-DF2": [10.1, 10.7, 11.1], "r²SCAN+rVV10": [8.3, 9.2, 9.9], "optB88-vdW": [10.6, 11.1, 11.4], "RPBE": [11.3, 11.7, 11.9], "range": [3.0, 2.5, 2.0], "range_without_RPBE": [2.3, 1.9, 1.5]}}}, "in_rev-vdW-DF2": {"apart": {"Al(CH3)*": "Al to 3 Cu", "Al*": "Al to 3 Cu", "CH3*": "C to 3 Cu"}, "along_the_path": {"before": {"eV_against_the_top_on_the_structures_mesh": -1.44, "parting_Al1–C2_Å": 1.95, "bonded": "Al to 3 Cu"}, "top": {"eV_against_the_top_on_the_structures_mesh": 0.0, "parting_Al1–C2_Å": 2.66, "bonded": "Al to 4 Cu; C to 1 Cu"}, "after": {"eV_against_the_top_on_the_structures_mesh": -0.29, "parting_Al1–C2_Å": 4.16, "bonded": "Al to 3 Cu; C to 3 Cu"}}, "at_the_top": {"bonds_to_the_slab_Å": {"Al1–Cu(s)": [2.39, 2.39, 2.75, 2.83], "C2–Cu(s)": [2.04]}, "own_bonds_Å": {"C2–H3": 1.1, "C2–H4": 1.11, "C2–H5": 1.1}, "bader_charge_e": 0.53, "bader_charges_e": {"Al1": 0.89, "C2": -0.35, "H3": 0.02, "H4": -0.02, "H5": -0.01}, "work_function_eV": {"clean": 5.02, "with_it": 4.56}, "d_band_centre_of_the_bonded_atoms_when_clean_eV": -2.44, "largest_move_of_a_slab_atom_Å": 0.27, "wavenumbers_cm-1": "127i 62 72 90 145 227 372 491 610 1106 1362 1397 2880 2948 2975", "structure_Å": "Al1 0.00 0.00 1.89; C2 2.30 -1.28 2.28; H3 3.20 -1.90 2.45; H4 1.48 -1.79 2.82; H5 2.51 -0.30 2.75; Cu(s) -0.58 -1.23 -0.07; Cu(s) -1.76 1.02 0.05; Cu(s) 2.02 -1.15 0.27; Cu(s) 0.78 1.13 -0.07"}}, "run_times": ["a search for a fragment's poses with the learned potential PET-MAD (69 atoms): 196 s on 16 vCPUs (AMD EPYC).", "a search for a step's saddles with the learned potential PET-MAD (69 atoms): 421 s on 16 vCPUs (AMD EPYC).", "rev-vdW-DF2 search for a saddle and its ends in our DFT code, with the learned potential PET-MAD choosing the steps, 2 runs (69 atoms): 465 to 1,093 s each on 16 vCPUs (AMD EPYC).", "rev-vdW-DF2 relaxation of a slab in our DFT code (64 atoms): 33 s on 16 vCPUs (AMD EPYC).", "rev-vdW-DF2 single point on a slab in our DFT code, with a search for lower electronic states, 3 runs (64 to 69 atoms): 61 to 339 s each on 16 vCPUs (AMD EPYC, Intel Xeon).", "r²SCAN+rVV10 single point on a slab in our DFT code, with a search for lower electronic states, 2 runs (64 to 69 atoms): 156 to 398 s each on 16 vCPUs (AMD EPYC).", "optB88-vdW single point on a slab in our DFT code, with a search for lower electronic states, 2 runs (64 to 69 atoms): 51 to 60 s each on 16 vCPUs (AMD EPYC).", "RPBE single point on a slab in our DFT code, with a search for lower electronic states, 2 runs (64 to 69 atoms): 42 to 76 s each on 16 vCPUs (AMD EPYC, Intel Xeon).", "searches for saddles and their ends with a learned potential, and not DFT (69 atoms): 13 s on one shared H100.", "rev-vdW-DF2 force constants of an adsorbate by finite differences in our DFT code (69 atoms): 796 s on 16 vCPUs (Intel Xeon)."]}